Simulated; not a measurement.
{"formula": "Sc3Pt2Si3", "space_group": "Cmcm", "property": "optical response and colour of a metal", "method": {"name": "r²SCAN", "program": "dft", "known_error": "In our tests on 21 metals, its reflectance near 633 nm missed the measured one by 4 percentage points in the median, but by 19 to 28 in copper, TiN and AuAl₂, and in an earlier test by 38 in VN."}, "notes": ["The spectrum is that of independent particles, without local fields or spin–orbit coupling. The free electrons' damping isn't calculated, but taken as 0.1 eV. The transitions between bands are smeared by 0.1 eV, and their lifetimes, which would smooth peaks and dips, are left out.", "A reflectance is a flat surface's at normal incidence, and the colour is that of its mirror reflection in daylight. They and ε are means over polarisations. The film is free-standing and has that mean ε, and the sunlight is AM1.5G. The sphere is far smaller than the wavelength, and a value for a range is a mean over photon energy.", "The lowest plasmon is taken as the first energy at which ε₁ rises through zero with an ε₂ under 2, or under 5 if that zero is sharp. The strongest peak of energy loss can lie far higher. Over 8 eV ε₁ often grazes zero, so the plasmon can be many eV wide, and another zero could have counted. Its energy hasn't been tested against measurement."], "structure": {"cell": {"a": 4.115, "b": 9.888, "c": 13.443}, "sites": [["Sc", "4c", 0, 0.1404, 0.25], ["Sc", "8f", 0, 0.4167, 0.1132], ["Pt", "8f", 0, 0.2971, 0.6017], ["Si", "4c", 0, 0.8489, 0.25], ["Si", "8f", 0, 0.1117, 0.0358]], "relaxed_in": "r²SCAN", "starting_structure": "a guess, made by putting other elements into another crystal's structure, and relaxing or resizing it with learned potentials"}, "values": {"unscreened_plasma_energy_of_free_electrons_eV": 2.77, "least_unscreened_plasma_energy_over_polarisations_eV": 2.12, "polarisation_of_plasmon_and_onset": "along a", "lowest_plasmon_eV": 16.84, "interband_onset_eV": null, "reflectance_percent": {"450 nm": 46, "550 nm": 45, "633 nm": 49, "650 nm": 50}, "permittivity_at_633_nm": {"ε1": 2.3, "ε2": 16}, "interband_ε2": {"0.5 eV": 57, "0.75 eV": 41, "1 eV": 27, "1.25 eV": 22, "1.5 eV": 21, "2 eV": 16, "3 eV": 12, "5 eV": 10}, "colour_CIELAB": {"L*": 73, "a*": 1, "b*": 1, "C*": 1}, "sunlight_absorbed_by_an_opaque_piece_percent": 49, "daylight_through_a_10_nm_film_percent": 28, "width_of_hyperbolic_range_eV": 0.0, "absorption_of_a_small_sphere_in_water_um2_per_um3": {"400 to 700 nm": 15, "700 to 1350 nm": 5.6}, "mean_interband_ε2_from_800_to_2500_nm": 32}, "ground_state": {"method": "r²SCAN", "program": "dft", "energy_above_hull_meV_per_atom": 13, "magnetic_order": "none"}, "notes_on_the_results": {"notes": ["The free electrons' plasma energy is 2.77 eV (3.2 along a, 2.8 along b and 2.1 along c). The plasmon is given for light polarised along a, where the crystal conducts best. That polarisation's ε₁ first rises through zero at 0.86 eV, but with an ε₂ of 27 that is too damped to count as a plasmon. The lowest zero that is sharp, or has little loss, is the plasmon at 16.84 eV.", "Up to 8 eV, the mean ε₂ of the transitions between bands has a local peak of 57 at 0.6 eV. For light polarised along a, the ε₂ of the transitions between bands is already over 1 at 0.3 eV, the lowest energy that is looked at, so no onset is given. A clear window, in which it stays under 1 just above the plasmon, is looked for only where the plasmon lies under 5 eV.", "At 633 nm, by axis, ε is 4.4 + 17i along a, −1.2 + 14i along b and 3.6 + 18i along c. Depending on the polarisation, it reflects 47% along a, 50% along b and 49% along c, a contrast of 3 points.", "The absorption of a small sphere of it in water has no strong, clear peak between 0.5 and 5 eV, but rises to 44 μm² per μm³ by 5 eV. The sphere's plasmon needs ε₁ near −3.5 and a small ε₂.", "From 5.03 eV to 6.22 eV, ε₁ is negative for one polarisation and positive for another, and that is the widest of several such stretches. But to count as hyperbolic it has to be larger in size than ε₂ in both, and no such range is 0.05 eV wide. Within that stretch it comes nearest at 5.16 eV, where ε is −0.97 + 10i along a, 1.1 + 9.9i along b and −1.3 + 11i along c."]}, "run_times": {"this_property": ["r²SCAN single point with independent-particle optics (16 atoms, 288 k-points, 144-point k-mesh for the optics, 213 bands, k·p interpolation between the k-points): 63 s on 16 vCPUs (AMD EPYC)."]}}